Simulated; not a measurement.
{"formula": "Pr2O2Se", "space_group": "P-3m1", "property": "dielectric response", "method": {"name": "r²SCAN perturbation theory, at 0 K", "program": "our DFT code", "known_error": "In our tests against measurements, in r²SCAN, electronic permittivities of main-group and closed-shell compounds were typically 4% too high (65 crystals), and static ones under 20 were 4% off (85, mostly measured at room temperature); in oxides with 4f in the core, three electronic ones were within 7% and four static ones under 30 were 1 to 22% off."}, "notes": ["The indices and the reflectance, at normal incidence, hold well below the gap and above the vibrations, and the polarisability is by Clausius and Mossotti's relation. A single permittivity is a mean over directions, and the single index and the reflectance follow from the mean electronic permittivity. The principal indices are listed lowest first, and the birefringence is their spread.", "Tensors have x along a and y in the plane of a and b, and a Born tensor is that of the atom at its site's listed position, with a row for each direction of the field.", "The listed frequencies are harmonic, at Γ and transverse, with each degenerate set given once. Stability away from Γ wasn't calculated.", "The remaining notes are on the crystal's structure and ground state.", "Pr is calculated as trivalent, with its 4f electrons held in the core, so their moment and levels are left out. Its PAW file is pslibrary's, regenerated with an added f projector that was set by agreement with VASP.", "Pr's filled 4f level can really lie above the anions' bands, and narrow the gap greatly.", "The gap in r²SCAN is usually too narrow, unless a real 4f level lies inside it."], "caution": "The crystal's structure or ground state is in some doubt; see the notes after the results.", "values": {"static_permittivity": 13.7, "electronic_permittivity": 5.2, "ionic_permittivity": 8.55, "refractive_index": 2.28, "principal_refractive_indices": [2.276, 2.276, 2.29], "birefringence": 0.015, "reflectance_below_the_gap": 0.152, "electronic_polarisability_Å3_per_formula_unit": 14.0, "static_permittivity_tensor": [[13.7, 0, 0], [0, 13.7, 0], [0, 0, 13.9]], "electronic_permittivity_tensor": [[5.18, 0, 0], [0, 5.18, 0], [0, 0, 5.25]], "born_charges_e": [{"site": "Pr", "mean": 3.96, "tensor": [[3.85, 0, 0], [0, 3.85, 0], [0, 0, 4.18]]}, {"site": "O", "mean": -2.83, "tensor": [[-2.77, 0, 0], [0, -2.77, 0], [0, 0, -2.96]]}, {"site": "Se", "mean": -2.26, "tensor": [[-2.17, 0, 0], [0, -2.17, 0], [0, 0, -2.44]]}], "infrared_active_frequencies_cm-1": [132, 168, 327, 401], "permittivity_that_each_adds": [2.28, 1.77, 3.37, 1.12], "other_optical_frequencies_cm-1": [106, 201, 384, 416], "highest_polar_longitudinal_frequency_cm-1": 527}, "structure": {"cell": {"a": 4.047, "c": 7.104}, "sites": [["Pr", "2d", "1/3", "2/3", 0.288], ["O", "2d", "1/3", "2/3", 0.6256], ["Se", "1a", 0, 0, 0]], "relaxed_in": "r²SCAN", "starting_structure": "a measured one from the Crystallography Open Database"}, "ground_state": {"method": "r²SCAN", "program": "our DFT code", "energy_above_hull_meV_per_atom": 0, "magnetic_order_without_4f_moments": "none"}, "notes_on_the_results": {"notes": ["Of the 8.55 that the ions add to the mean permittivity, 3.37 comes from the vibration at 327 cm⁻¹ (kinetic energy 91% O), 2.28 from that at 132 cm⁻¹ (79% Se and 20% Pr) and 1.77 from that at 168 cm⁻¹ (76% Se and 24% Pr). The polar vibrations' mean frequency, weighted by what each adds and taken over inverse squares, is 192 cm⁻¹.", "The lowest optical vibration's kinetic energy is 98% Pr, and the highest one's 99% O.", "The structure's symmetry forbids piezoelectricity.", "The remaining notes are on the crystal's structure and ground state.", "Learned potentials relaxed some other structures of this formula and put them higher, and DFT didn't calculate them, so one may still be lower."]}, "run_times": {"this_property": ["Our DFT code, r²SCAN DFPT Γ-point phonons, permittivity and Born charges with their ground state (5 atoms, 144 k-points, 144-point k-mesh for the field's response in a reduced basis, 600-point k-mesh for the sum of the electric susceptibility): 3.6 min on 4 vCPUs (Intel Xeon)."]}}